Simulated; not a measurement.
{"formula": "CaNiF5", "space_group": "C2/c", "property": "dielectric response", "method": {"name": "r²SCAN+U (U = 2.4 eV on Ni) finite displacements for the vibrations and the Born charges, by forces and Berry phases, and HSE06 perturbation theory for the electronic permittivity, at 0 K, in its magnetic order", "program": "dft", "known_error": "In our tests of this method on magnetic insulators in which HSE06 gave a value, most of them with a U, the electronic permittivity was typically 5% from the measured one (12 crystals, whose mean errors reached 10%), and the static one typically 7% (15, many measured at room temperature, whose mean errors reached 21%)."}, "notes": ["Perturbation theory here doesn't take r²SCAN with spin, so the electronic permittivity is HSE06's, on the same structure.", "The indices and the reflectance, at normal incidence, hold well below the gap and above the vibrations, and the polarisability is by Clausius and Mossotti's relation. A single permittivity is a mean over directions, and the single index and the reflectance follow from the mean electronic permittivity. The principal indices are listed lowest first, and the birefringence is their spread.", "Tensors have x along a and y in the plane of a and b, and a Born tensor is that of the atom at its site's listed position, with a row for each direction of the field. An element's sites are numbered in the structure's order.", "The listed frequencies are harmonic, at Γ and transverse, with each degenerate set given once. Stability away from Γ wasn't calculated.", "The remaining notes are on the crystal's structure and ground state.", "In our tests on five chlorides and bromides, the gap in r²SCAN with a U was up to 1.5 eV too narrow. We have tested no fluoride, whose gap may be several eV too narrow.", "r²SCAN+U can choose the wrong magnetic order, or give one to a crystal that really has none."], "caution": "Some of these results are doubtful; see the notes after them.", "values": {"static_permittivity": 5.35, "electronic_permittivity": 2.38, "ionic_permittivity": 2.96, "refractive_index": 1.54, "principal_refractive_indices": [1.515, 1.549, 1.567], "birefringence": 0.052, "reflectance_below_the_gap": 0.046, "electronic_polarisability_Å3_per_formula_unit": 7.19, "static_permittivity_tensor": [[5.11, 0, -0.24], [0, 5.42, 0], [-0.24, 0, 5.51]], "electronic_permittivity_tensor": [[2.42, 0, 0.06], [0, 2.4, 0], [0.06, 0, 2.33]], "born_charges_e": [{"site": "Ca", "mean": 2.64, "tensor": [[2.77, 0, 0.19], [0, 2.71, 0], [0.21, 0, 2.43]]}, {"site": "Ni", "mean": 2.58, "tensor": [[2.59, -0.16, 0], [-0.06, 2.53, 0.09], [-0.01, 0.22, 2.61]]}, {"site": "F1", "mean": -1.08, "tensor": [[-0.72, 0, 0.58], [0, -0.91, 0], [0.58, 0, -1.63]]}, {"site": "F2", "mean": -1.06, "tensor": [[-0.57, -0.11, 0.22], [-0.1, -1.72, 0.16], [0.21, 0.16, -0.9]]}, {"site": "F3", "mean": -1.0, "tensor": [[-1.75, -0.13, -0.6], [-0.09, -0.45, -0.02], [-0.61, -0.03, -0.81]]}], "infrared_active_frequencies_cm-1": [122, 148, 153, 179, 211, 212, 244, 259, 263, 285, 289, 294, 324, 325, 328, 398, 458, 541, 541, 639, 661], "permittivity_that_each_adds": [0.02, 0.03, 0.38, 0.0, 0.05, 0.4, 0.45, 0.05, 0.0, 0.08, 0.27, 0.07, 0.01, 0.07, 0.44, 0.0, 0.17, 0.0, 0.22, 0.24, 0.0], "other_optical_frequencies_cm-1": [1, 17, 51, 156, 189, 207, 224, 235, 248, 260, 266, 281, 331, 372, 431, 498, 597, 603], "highest_polar_longitudinal_frequency_cm-1": 735}, "structure": {"cell": {"a": 8.871, "b": 6.215, "c": 7.71, "beta": 115.99}, "sites": [["Ca", "4e", 0, 0.4503, 0.25], ["Ni", "4a", 0, 0, 0], ["F", "4e", 0, 0.077, 0.25], ["F", "8f", 0.0107, 0.2934, 0.9721], ["F", "8f", 0.2226, 0.0163, 0.6146]], "relaxed_in": "r²SCAN+U (U = 2.4 eV on Ni)", "starting_structure": "a calculated one from the Materials Project"}, "ground_state": {"method": "r²SCAN+U", "program": "dft", "energy_above_hull_meV_per_atom": 0, "magnetic_order": "antiferromagnetic"}, "notes_on_the_results": {"notes": ["Of the 2.96 that the ions add to the mean permittivity, 0.45 comes from the vibration at 244 cm⁻¹ (kinetic energy 51% Ca and 47% F), 0.44 from that at 328 cm⁻¹ (59% F and 34% Ni) and 0.40 from that at 212 cm⁻¹ (61% F and 38% Ca). The lowest vibration that adds 0.1 or more is at 153 cm⁻¹ (49% Ca and 43% F), and adds 0.38. The polar vibrations' mean frequency, weighted by what each adds and taken over inverse squares, is 250 cm⁻¹.", "The lowest optical vibration's kinetic energy is 100% F, and the highest one's 64% F and 36% Ni.", "The lowest frequency is too near zero to tell whether the crystal would distort, since for such a vibration a real one under 20 cm⁻¹ can't be told from an imaginary one.", "The structure's symmetry forbids piezoelectricity.", "For comparison, the crystal was relaxed again and calculated wholly in PBEsol, with a U of 6.2 eV on Ni. Its volume there is the same. Its gap on the k-mesh is then 1.67 eV. That gives a mean electronic permittivity of 2.72 and a static one of 6.05, with the lowest vibration at 20 cm⁻¹. That relaxation, and any run in PBEsol with phonons or Berry phases, count in this record's times, but not in its values."]}, "run_times": {"this_property": ["r²SCAN+U finite-difference Γ-point phonons with their ground state (14 atoms, 75 k-points, spin-polarised): 8.0 min on 16 vCPUs (AMD EPYC).", "r²SCAN+U single point with Berry-phase polarisation, 22 runs (14 atoms, 6×6×6 k-mesh, spin-polarised): 18 to 89 s each on 16 vCPUs, summing to 17 min.", "HSE06 single point (14 atoms, 30 k-points, spin-polarised): 3.8 min on 16 vCPUs (AMD EPYC).", "HSE06 DFPT permittivity and Born charges with their ground state (14 atoms, 30 k-points, further k-points of its own for the field's response, spin-polarised): 6.3 min on 32 vCPUs (Intel Xeon).", "PBEsol+U single point, 4 runs (14 atoms, spin-polarised): from 9 s (32 k-points, light settings) to 15 s (60 k-points) on 4 vCPUs, summing to 48 s.", "PBEsol+U single point (14 atoms, 245 k-points, spin-polarised): 24 s on 16 vCPUs (AMD EPYC).", "PBEsol+U search for the lowest filling of the orbitals, 2 runs (14 atoms, 15 k-points, spin-polarised, light settings): 8 to 16 s each on 4 vCPUs (AMD EPYC).", "PBEsol+U relaxation (14 atoms, 60 k-points, spin-polarised, 5 steps): 13 s on 16 vCPUs (AMD EPYC).", "PBEsol+U single point with band energies, 2 runs (14 atoms, 245 k-points, spin-polarised): 22 s (bands at 85 k-points) and 29 s (bands at 190 k-points) on 16 vCPUs (AMD EPYC).", "PBEsol+U DFPT Γ-point phonons, permittivity and Born charges with their ground state (14 atoms, 75 k-points, further k-points of its own for the field's response, spin-polarised): 1.8 min on 16 vCPUs (AMD EPYC).", "Together these used 12 vCPU-hours."]}}